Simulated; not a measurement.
{"formula": "Cu2InAlSeS3", "space_group": "P1", "property": "phonon spectrum", "method": {"name": "harmonic phonons by finite displacements in r²SCAN", "program": "The DFT code for the forces and phonopy 4.13 for the dynamical matrices, with our own scripts for the force constants, their interpolation and the sums", "known_error": "In our tests of r²SCAN on insulators without moments, the highest optical frequency at Γ, without any longitudinal shift, was typically 1.3% from the measured one (91 crystals) and the entropy at 298 K 1.2% (62), with nine in ten within about 6 and 4%, but one soft polar mode was 30% too low. Those tests had phonopy's usual interpolation, and not this one, which hasn't been tested against measurement. It's least sure for the softest sound waves, which it can make too stiff or too soft, and so for the displacements, above all in layers, chains or molecules."}, "notes": ["The force constants are from frozen waves at 8 distinct wavevectors, on a superlattice that is at least 10 Å across.", "The LO–TO splitting is from Born charges and ε∞ found by perturbation theory with r²SCAN.", "The optical frequencies at Γ are without the shift of the longitudinal modes.", "The sums over the modes are given whether or not the crystal survives to each temperature, and leave out anharmonicity and thermal expansion.", "An instability between the calculated wavevectors could be missed, as could a weak one to a uniform strain.", "The Debye temperature is that of a Debye spectrum with the same mean frequency, and can lie far from the usual one, which rests on the sound waves.", "Wavevectors q are in the reciprocal axes of the conventional cell.", "The remaining notes are on the crystal's structure and ground state.", "r²SCAN puts Cu's and Ag's filled d levels too high, so such a compound's gap is typically 0.6 to 1.1 eV too narrow, and can close."], "structure": {"cell": {"a": 5.475, "b": 5.48, "c": 6.693, "alpha": 113.85, "beta": 114.16, "gamma": 90.2}, "sites": [["Cu", "1a", 0, 0, 0], ["Cu", "1a", 0.2052, 0.7333, 0.4714], ["In", "1a", 0.7319, 0.26, 0.4843], ["Al", "1a", 0.4743, 0.516, 0.9921], ["Se", "1a", 0.5916, 0.1204, 0.7517], ["S", "1a", 0.1283, 0.6495, 0.753], ["S", "1a", 0.3371, 0.392, 0.2228], ["S", "1a", 0.8527, 0.8568, 0.2224]], "relaxed_in": "r²SCAN", "starting_structure": "a calculated one from the Open Quantum Materials Database"}, "values": {"has_imaginary_modes": false, "highest_frequency_cm-1": 447, "optical_frequencies_at_gamma_cm-1": [69, 73, 85, 97, 104, 107, 146, 166, 178, 204, 218, 256, 263, 274, 286, 305, 316, 327, 381, 417, 422], "highest_longitudinal_frequency_at_gamma_cm-1": 447, "frequencies_at_zone_boundary_cm-1": {"q = (1/2, 1/2, 1/2)": [55, 56, 61, 68, 69, 74, 93, 99, 129, 152, 168, 174, 198, 216, 259, 261, 273, 286, 309, 322, 324, 392, 420, 430], "q = (1/2, 1/2, 0)": [55, 59, 59, 63, 66, 79, 94, 99, 131, 145, 168, 184, 199, 218, 254, 261, 267, 296, 306, 310, 335, 386, 426, 430], "q = (0, 0, 1/2)": [57, 60, 66, 67, 76, 84, 89, 95, 118, 148, 168, 181, 188, 225, 257, 262, 270, 293, 307, 313, 330, 393, 422, 440], "q = (0, 1/2, 0)": [59, 66, 67, 75, 77, 90, 102, 106, 121, 143, 168, 181, 199, 213, 257, 264, 271, 282, 305, 324, 331, 384, 422, 436], "q = (1/2, 0, 1/2)": [59, 64, 69, 75, 78, 89, 102, 104, 122, 144, 169, 180, 199, 221, 255, 268, 268, 283, 299, 322, 331, 389, 423, 432], "q = (1/2, 0, 0)": [61, 65, 69, 75, 77, 89, 96, 107, 126, 147, 168, 179, 196, 217, 249, 267, 269, 289, 303, 324, 330, 378, 428, 435], "q = (0, 1/2, 1/2)": [61, 63, 69, 73, 77, 91, 100, 105, 124, 148, 167, 181, 198, 219, 255, 267, 269, 285, 298, 325, 331, 380, 426, 436]}, "dispersion_cm-1": {"(ζ, 0, 0)": {"ζ = 0": [0, 0, 0, 69, 73, 85, 97, 104, 108, 146, 170, 178, 204, 219, 256, 263, 276, 287, 311, 316, 332, 382, 418, 444], "ζ = 1/8*": [21, 26, 40, 69, 74, 84, 97, 103, 108, 147, 171, 178, 203, 219, 255, 264, 275, 287, 309, 319, 332, 381, 419, 443], "ζ = 1/4*": [39, 48, 66, 74, 76, 83, 96, 103, 110, 147, 171, 179, 200, 218, 252, 265, 272, 288, 306, 322, 330, 380, 423, 440], "ζ = 3/8*": [53, 63, 67, 73, 81, 88, 96, 106, 118, 147, 169, 180, 197, 217, 250, 267, 269, 289, 304, 324, 330, 379, 426, 437], "ζ = 1/2": [61, 65, 69, 75, 77, 89, 96, 107, 126, 147, 168, 179, 196, 217, 249, 267, 269, 289, 303, 324, 330, 378, 428, 435]}, "(0, ζ, 0)": {"ζ = 0": [0, 0, 0, 69, 73, 85, 97, 104, 107, 148, 168, 177, 204, 218, 259, 264, 275, 287, 307, 320, 332, 388, 422, 433], "ζ = 1/8*": [20, 26, 40, 70, 74, 84, 96, 104, 108, 148, 169, 178, 203, 218, 258, 264, 274, 287, 306, 322, 332, 387, 422, 433], "ζ = 1/4*": [39, 48, 69, 72, 77, 82, 94, 104, 108, 148, 169, 179, 201, 216, 256, 264, 273, 287, 304, 324, 330, 386, 422, 434], "ζ = 3/8*": [52, 62, 69, 73, 79, 89, 100, 106, 113, 146, 168, 180, 200, 214, 256, 264, 272, 284, 304, 325, 331, 384, 422, 435], "ζ = 1/2": [59, 66, 67, 75, 77, 90, 102, 106, 121, 143, 168, 181, 199, 213, 257, 264, 271, 282, 305, 324, 331, 384, 422, 436]}, "(0, 0, ζ)": {"ζ = 0": [0, 0, 0, 69, 73, 87, 97, 104, 107, 146, 167, 181, 206, 221, 259, 265, 275, 287, 305, 317, 332, 388, 417, 440], "ζ = 1/8*": [21, 21, 36, 68, 73, 85, 96, 103, 105, 147, 168, 181, 203, 222, 258, 264, 275, 288, 305, 316, 332, 389, 418, 440], "ζ = 1/4*": [39, 40, 65, 70, 72, 82, 92, 101, 103, 148, 170, 180, 197, 223, 258, 263, 274, 290, 306, 315, 332, 390, 420, 440], "ζ = 3/8*": [52, 54, 65, 69, 78, 86, 88, 97, 109, 149, 170, 181, 191, 224, 258, 262, 272, 292, 307, 314, 331, 392, 422, 440], "ζ = 1/2": [57, 60, 66, 67, 76, 84, 89, 95, 118, 148, 168, 181, 188, 225, 257, 262, 270, 293, 307, 313, 330, 393, 422, 440]}}, "density_of_states": {"bin_width_cm-1": 25, "percent_of_modes": [0, 2, 16, 13, 5, 5, 5, 8, 5, 0, 12, 5, 8, 4, 0, 4, 3, 5]}, "mean_frequency_cm-1": 205, "mean_frequency_by_element_cm-1": {"Cu": 110, "In": 125, "Al": 318, "Se": 161, "S": 271}, "debye_temperature_of_the_mean_frequency_K": 393, "widest_gap_cm-1": 43, "branch_groups": [{"branches": 9, "range_cm-1": [0, 131], "kinetic_energy_percent": {"Cu": 51, "In": 24, "S": 12, "Se": 10}}, {"branches": 1, "range_cm-1": [143, 152], "kinetic_energy_percent": {"Se": 44, "Cu": 38}}, {"branches": 3, "range_cm-1": [166, 206], "kinetic_energy_percent": {"S": 29, "Se": 26, "Cu": 22, "Al": 18}}, {"branches": 1, "range_cm-1": [213, 225], "kinetic_energy_percent": {"Se": 58, "In": 25, "S": 12}}, {"branches": 3, "range_cm-1": [249, 276], "kinetic_energy_percent": {"S": 84, "Cu": 11}}, {"branches": 4, "range_cm-1": [282, 335], "kinetic_energy_percent": {"S": 81}}, {"branches": 1, "range_cm-1": [378, 401], "kinetic_energy_percent": {"Al": 58, "S": 37}}, {"branches": 2, "range_cm-1": [417, 447], "kinetic_energy_percent": {"Al": 59, "S": 41}}], "zero_point_energy_meV_per_atom": 38.1, "vibrational_free_energy_meV_per_atom": {"50 K": 37, "100 K": 33, "200 K": 16, "298 K": -12, "600 K": -140, "1000 K": -367}, "vibrational_entropy_J_per_K_mol_atoms": {"50 K": 4.0, "100 K": 11.1, "200 K": 23.0, "298 K": 31.6, "600 K": 48.1, "1000 K": 60.6}, "isochoric_heat_capacity_J_per_K_mol_atoms": {"50 K": 7.1, "100 K": 13.7, "200 K": 20.3, "298 K": 22.5, "600 K": 24.3, "1000 K": 24.7}, "isochoric_specific_heat_at_298_K_J_per_g_K": 0.406, "mean_on_site_force_constant_N_per_m": {"Cu": 57, "In": 154, "Al": 186, "Se": 147, "S": 155}, "rms_displacement_along_one_axis_at_298_K_Å": {"Cu": 0.128, "In": 0.102, "Al": 0.094, "Se": 0.095, "S": 0.095}, "rms_displacement_along_one_axis_at_0_K_Å": {"Cu": 0.054, "In": 0.041, "Al": 0.052, "Se": 0.042, "S": 0.05}, "rms_displacement_by_axis_at_298_K_Å": {"Cu": {"a": 0.128, "b": 0.131, "c": 0.127}, "In": {"a": 0.103, "b": 0.102, "c": 0.102}, "Al": {"a": 0.095, "b": 0.094, "c": 0.093}, "Se": {"a": 0.097, "b": 0.092, "c": 0.095}, "S": {"a": 0.094, "b": 0.095, "c": 0.096}}}, "ground_state": {"method": "r²SCAN", "program": "dft", "energy_above_hull_meV_per_atom": 25, "magnetic_order": "none"}, "notes_on_the_results": {"notes": ["For the interpolation, each force constant, apart from the dipoles' part, which is summed by Ewald's method, is shared among its pair's periodic images, with weights that fall as the seventh power of their distance, and the shares are then adjusted to meet Born and Huang's conditions of rotational invariance and zero stress. That leaves the modes at the superlattice's own wavevectors as they were calculated.", "The zone's boundary is listed only where a wave doubles the cell. The softest mode there has 36% of its kinetic energy on In, 33% on Cu and 23% on Se. Cu moves furthest.", "The dispersion's lines are in the reciprocal axes of the conventional cell, and run from Γ up to the wave that doubles the primitive cell. A point with * is interpolated, which is least sure for the lowest branches, and can make a real mode imaginary, or an imaginary one real. At ζ = 0 the longitudinal modes have their shift for that direction."]}, "run_times": {"this_property": ["r²SCAN single point, 51 runs (8 atoms, 192 k-points): 20 to 51 s each on 4 vCPUs (AMD EPYC), summing to 31 min.", "r²SCAN single point, 175 runs (16 atoms, 96 k-points): 15 to 44 s each on 16 vCPUs, summing to 68 min.", "r²SCAN DFPT permittivity and Born charges with their ground state (8 atoms, 150 k-points, 448-point k-mesh for the density and further k-points of its own for the field's response): 2.0 min on 16 vCPUs (AMD EPYC).", "phonopy, phonon spectrum and thermal properties from given force constants (8 atoms): 4 s on 4 vCPUs (AMD EPYC).", "phonopy, phonon spectrum and thermal properties from given force constants (8 atoms): 15 s on 1 vCPU (Intel Xeon).", "phonopy, phonon density of states from given force constants (8 atoms): 6 s on 1 vCPU (Intel Xeon).", "phonopy, phonon dispersion from given force constants (8 atoms): 1 s on 1 vCPU (Intel Xeon).", "Together these used 21 vCPU-hours."]}}